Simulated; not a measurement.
{"formula": "BiAlTeO6", "space_group": "P-31c", "property": "band gap", "method": {"name": "HSE06, without phonons or spin–orbit coupling, but for the values that name the coupling", "program": "dft", "known_error": "In our tests on 56 compounds of Tl, Pb or Bi, HSE06 without spin–orbit coupling missed the measured gap by 0.5 eV on average, and was usually too wide."}, "notes": ["HSE06's band edges were sought on its k-mesh, at points where the ground state's bands lie at or near their edges, and where its own levels pointed to a narrower gap. So a place that symmetry doesn't fix is usually taken from those bands, and is only rough.", "The change that spin–orbit coupling makes to the gap is from HSE06 made self-consistent with it.", "In our tests on 16 gaps under 4 eV, HSE06 with the coupling was 0.2 eV narrower than measured on average, and it can be 1 eV narrower in an ionic crystal.", "Coordinates of k are in the reciprocal axes of the conventional cell."], "structure": {"cell": {"a": 5.078, "c": 10.037}, "sites": [["Bi", "2b", 0, 0, 0], ["Al", "2c", "1/3", "2/3", 0.25], ["Te", "2d", "2/3", "1/3", 0.25], ["O", "12i", 0.0024, 0.3749, 0.1447]], "relaxed_in": "r²SCAN", "starting_structure": "a calculated one from the Alexandria database"}, "values": {"band_gap_eV": 3.76, "gap_type": "indirect", "valence_top_at": "near k = (0.33, 0.33, 0.33)", "conduction_bottom_at": "Γ", "least_direct_gap_eV": 4.0, "least_direct_gap_at": "Γ", "band_gap_with_spin_orbit_eV": 3.28, "least_direct_gap_with_spin_orbit_eV": 3.5}, "ground_state": {"method": "r²SCAN", "program": "dft", "energy_above_hull_meV_per_atom": 0, "band_gap_eV": 3.0, "band_gap_with_spin_orbit_eV": 2.58, "magnetic_order": "none"}, "run_times": {"this_property": ["HSE06 single point with band energies, 2 runs (18 atoms): 19 s (32 k-points, bands at 1 k-point) and 26 s (48 k-points, bands at 2 k-points) on 16 vCPUs (AMD EPYC).", "HSE06+SOC single point with band energies (18 atoms, 32 k-points, bands at 1 k-point): 3.3 min on 16 vCPUs (AMD EPYC).", "Together these used 64 vCPU-minutes."]}}